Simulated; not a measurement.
{"series": "on β-Si₃N₄(0001) with 6.0 NH₂ and 6.0 NH per nm²: Al₂L₆ binds at N–H and loses L as HL", "what_changes": "the ligand L", "about": "These values are gathered from the members' own records, and the series may have further members that aren't given here. A pair of members is compared in the methods that have both. The methods disagree on it if two put it in opposite orders, each by more than any stated margin, and it's otherwise too close to tell if one is within that margin. Signs are counted likewise. A percentage is null where the mean size is within the margin. Agreement between methods doesn't show that they're right.", "quantities": [{"quantity": "the barrier from the lowest earlier minimum on the surface to the saddle, in eV", "methods_and_checks": [{"for": ["Cl"], "about": "Plane-wave PAW DFT on slabs in VASP 6.6.1, with no zero-point terms. A learned potential proposed the structures, r²SCAN+rVV10 converged them, and any other method is a single point on those. This sort of step missed our check against measurements. Against 4 measured apparent activation energies, of silanes with silica's OH and of water with Al–CH₃, with zero-point terms added, r²SCAN+rVV10 was off by 0.27 eV on average (31% of their mean size), and too low in 2. On the same structures the error was 0.26 eV (30%) in HSE06-D3(BJ), 0.28 eV (33%) in rev-vdW-DF2, 0.48 eV (56%) in RPBE. Of 5 differences over 0.3 eV between those cases, r²SCAN+rVV10 had the right sign in 3, and was off by 0.45 eV (55%) on average. One reference was measured in supercritical CO₂, and one is our slope through two measured rates. No barrier of a metal precursor, or on a nitride, was checked. As a rough test of energies, one molecule's ligand exchanges in r²SCAN+rVV10 released this share of a whole cycle's measured heat, which includes the film's condensation: 72% for Al₂O₃. These checks, and any counts of repeated searches, are from calculations in our DFT code, another code. On our DFT code's structures for 81 cases, VASP's barriers and energies differed from that code's by a mean 0.016 eV in r²SCAN+rVV10 (1.4% of their mean size), by 0.009 eV or less in HSE06-D3(BJ) and RPBE (under 1%), and by 0.031 eV in rev-vdW-DF2 (3%). In the 38 quickest of 64 cases that were repeated whole, r²SCAN+rVV10's values differed by a median 0.013 eV (1%). But three of those searches ended with another path or site, and had values up to fourfold, or 1.5 eV, apart. RPBE has no dispersion term, so can put a state that dispersion binds, as it does a large adsorbed molecule, far too high. The methods' agreement is therefore also counted without it."}, {"for": ["Me"], "about": "Plane-wave PAW DFT on slabs in VASP 6.6.1, with no zero-point terms. A learned potential proposed the structures, r²SCAN+rVV10 converged them, and any other method is a single point on those. This sort of step missed our check against measurements. Against 4 measured apparent activation energies, of silanes with silica's OH and of water with Al–CH₃, with zero-point terms added, r²SCAN+rVV10 was off by 0.27 eV on average (31% of their mean size), and too low in 2. On the same structures the error was 0.26 eV (30%) in HSE06-D3(BJ), 0.28 eV (33%) in rev-vdW-DF2, 0.48 eV (56%) in RPBE. Of 5 differences over 0.3 eV between those cases, r²SCAN+rVV10 had the right sign in 3, and was off by 0.45 eV (55%) on average. One reference was measured in supercritical CO₂, and one is our slope through two measured rates. No barrier of a metal precursor, or on a nitride, was checked. As a rough test of energies, one molecule's ligand exchanges in r²SCAN+rVV10 released this share of a whole cycle's measured heat, which includes the film's condensation: 72% for Al₂O₃. These checks, and any counts of repeated searches, are from calculations in our DFT code, another code. On our DFT code's structures for 81 cases, VASP's barriers and energies differed from that code's by a mean 0.016 eV in r²SCAN+rVV10 (1.4% of their mean size), by 0.009 eV or less in HSE06-D3(BJ) and RPBE (under 1%), and by 0.031 eV in rev-vdW-DF2 (3%). In the 38 quickest of 64 cases that were repeated whole, r²SCAN+rVV10's values differed by a median 0.013 eV (1%). But three of those searches ended with another path or site, and had values up to fourfold, or 1.5 eV, apart. RPBE has no dispersion term, so can put a state that dispersion binds, as it does a large adsorbed molecule, far too high. The methods' agreement is therefore also counted without it. A value “on a cluster” is a hybrid's on the slab, corrected to the named method on a cluster that is cut from it, and so isn't independent of that hybrid's."}], "members": [{"member": "Cl", "note": "Its own record lists a doubt. Its saddle is very loose, or another motion's.", "r²SCAN+rVV10": 1.8, "HSE06-D3(BJ)": 1.82, "rev-vdW-DF2": 1.68, "RPBE": 1.93}, {"member": "Me", "note": "Its own record lists a doubt.", "r²SCAN+rVV10": 1.38, "HSE06-D3(BJ)": 1.45, "rev-vdW-DF2": 1.3, "RPBE": 1.25, "ωB97M-V on a cluster": 1.56}], "agreement": {"margin": 0.03, "all methods but RPBE and ωB97M-V on a cluster": {"on_each_member's_sign": {"agree": 2, "disagree": 0}, "on_each_pair's_order": {"agree": 1, "disagree": 0}}, "all methods": {"on_each_member's_sign": {"agree": 2, "disagree": 0}, "on_each_pair's_order": {"agree": 1, "disagree": 0}}, "HSE06-D3(BJ) against r²SCAN+rVV10": {"on_each_member's_sign": {"agree": 2, "disagree": 0}, "on_each_pair's_order": {"agree": 1, "disagree": 0}, "mean_difference": 0.045, "mean_absolute_difference_as_percent_of_the_mean_size": 2.8, "mean_absolute_difference_in_changes_between_members_as_percent_of_their_mean_size": 11.9}, "rev-vdW-DF2 against r²SCAN+rVV10": {"on_each_member's_sign": {"agree": 2, "disagree": 0}, "on_each_pair's_order": {"agree": 1, "disagree": 0}, "mean_difference": -0.1, "mean_absolute_difference_as_percent_of_the_mean_size": 6.3, "mean_absolute_difference_in_changes_between_members_as_percent_of_their_mean_size": 9.5}, "RPBE against r²SCAN+rVV10": {"on_each_member's_sign": {"agree": 2, "disagree": 0}, "on_each_pair's_order": {"agree": 1, "disagree": 0}, "mean_difference": 0.0, "mean_absolute_difference_as_percent_of_the_mean_size": 8.2, "mean_absolute_difference_in_changes_between_members_as_percent_of_their_mean_size": 61.9}}}, {"quantity": "the largest rise on the whole way from the reactants to the products, any desorption included, in eV", "methods_and_checks": [{"for": ["Cl"], "about": "Plane-wave PAW DFT on slabs in VASP 6.6.1, with no zero-point terms. A learned potential proposed the structures, r²SCAN+rVV10 converged them, and any other method is a single point on those. This sort of step missed our check against measurements. Against 4 measured apparent activation energies, of silanes with silica's OH and of water with Al–CH₃, with zero-point terms added, r²SCAN+rVV10 was off by 0.27 eV on average (31% of their mean size), and too low in 2. On the same structures the error was 0.26 eV (30%) in HSE06-D3(BJ), 0.28 eV (33%) in rev-vdW-DF2, 0.48 eV (56%) in RPBE. Of 5 differences over 0.3 eV between those cases, r²SCAN+rVV10 had the right sign in 3, and was off by 0.45 eV (55%) on average. One reference was measured in supercritical CO₂, and one is our slope through two measured rates. No barrier of a metal precursor, or on a nitride, was checked. As a rough test of energies, one molecule's ligand exchanges in r²SCAN+rVV10 released this share of a whole cycle's measured heat, which includes the film's condensation: 72% for Al₂O₃. These checks, and any counts of repeated searches, are from calculations in our DFT code, another code. On our DFT code's structures for 81 cases, VASP's barriers and energies differed from that code's by a mean 0.016 eV in r²SCAN+rVV10 (1.4% of their mean size), by 0.009 eV or less in HSE06-D3(BJ) and RPBE (under 1%), and by 0.031 eV in rev-vdW-DF2 (3%). In the 38 quickest of 64 cases that were repeated whole, r²SCAN+rVV10's values differed by a median 0.013 eV (1%). But three of those searches ended with another path or site, and had values up to fourfold, or 1.5 eV, apart. RPBE has no dispersion term, so can put a state that dispersion binds, as it does a large adsorbed molecule, far too high. The methods' agreement is therefore also counted without it."}, {"for": ["Me"], "about": "Plane-wave PAW DFT on slabs in VASP 6.6.1, with no zero-point terms. A learned potential proposed the structures, r²SCAN+rVV10 converged them, and any other method is a single point on those. This sort of step missed our check against measurements. Against 4 measured apparent activation energies, of silanes with silica's OH and of water with Al–CH₃, with zero-point terms added, r²SCAN+rVV10 was off by 0.27 eV on average (31% of their mean size), and too low in 2. On the same structures the error was 0.26 eV (30%) in HSE06-D3(BJ), 0.28 eV (33%) in rev-vdW-DF2, 0.48 eV (56%) in RPBE. Of 5 differences over 0.3 eV between those cases, r²SCAN+rVV10 had the right sign in 3, and was off by 0.45 eV (55%) on average. One reference was measured in supercritical CO₂, and one is our slope through two measured rates. No barrier of a metal precursor, or on a nitride, was checked. As a rough test of energies, one molecule's ligand exchanges in r²SCAN+rVV10 released this share of a whole cycle's measured heat, which includes the film's condensation: 72% for Al₂O₃. These checks, and any counts of repeated searches, are from calculations in our DFT code, another code. On our DFT code's structures for 81 cases, VASP's barriers and energies differed from that code's by a mean 0.016 eV in r²SCAN+rVV10 (1.4% of their mean size), by 0.009 eV or less in HSE06-D3(BJ) and RPBE (under 1%), and by 0.031 eV in rev-vdW-DF2 (3%). In the 38 quickest of 64 cases that were repeated whole, r²SCAN+rVV10's values differed by a median 0.013 eV (1%). But three of those searches ended with another path or site, and had values up to fourfold, or 1.5 eV, apart. RPBE has no dispersion term, so can put a state that dispersion binds, as it does a large adsorbed molecule, far too high. The methods' agreement is therefore also counted without it. A value “on a cluster” is a hybrid's on the slab, corrected to the named method on a cluster that is cut from it, and so isn't independent of that hybrid's."}], "members": [{"member": "Cl", "note": "Its own record lists a doubt. Its saddle is very loose, or another motion's.", "r²SCAN+rVV10": 1.8, "HSE06-D3(BJ)": 1.82, "rev-vdW-DF2": 1.68, "RPBE": 1.93}, {"member": "Me", "note": "Its own record lists a doubt.", "r²SCAN+rVV10": 1.38, "HSE06-D3(BJ)": 1.45, "rev-vdW-DF2": 1.3, "RPBE": 1.25, "ωB97M-V on a cluster": 1.56}], "agreement": {"margin": 0.03, "all methods but RPBE and ωB97M-V on a cluster": {"on_each_member's_sign": {"agree": 2, "disagree": 0}, "on_each_pair's_order": {"agree": 1, "disagree": 0}}, "all methods": {"on_each_member's_sign": {"agree": 2, "disagree": 0}, "on_each_pair's_order": {"agree": 1, "disagree": 0}}, "HSE06-D3(BJ) against r²SCAN+rVV10": {"on_each_member's_sign": {"agree": 2, "disagree": 0}, "on_each_pair's_order": {"agree": 1, "disagree": 0}, "mean_difference": 0.045, "mean_absolute_difference_as_percent_of_the_mean_size": 2.8, "mean_absolute_difference_in_changes_between_members_as_percent_of_their_mean_size": 11.9}, "rev-vdW-DF2 against r²SCAN+rVV10": {"on_each_member's_sign": {"agree": 2, "disagree": 0}, "on_each_pair's_order": {"agree": 1, "disagree": 0}, "mean_difference": -0.1, "mean_absolute_difference_as_percent_of_the_mean_size": 6.3, "mean_absolute_difference_in_changes_between_members_as_percent_of_their_mean_size": 9.5}, "RPBE against r²SCAN+rVV10": {"on_each_member's_sign": {"agree": 2, "disagree": 0}, "on_each_pair's_order": {"agree": 1, "disagree": 0}, "mean_difference": 0.0, "mean_absolute_difference_as_percent_of_the_mean_size": 8.2, "mean_absolute_difference_in_changes_between_members_as_percent_of_their_mean_size": 61.9}}}, {"quantity": "the saddle's energy from the gas, in eV", "methods_and_checks": [{"for": ["Cl"], "about": "Plane-wave PAW DFT on slabs in VASP 6.6.1, with no zero-point terms. A learned potential proposed the structures, r²SCAN+rVV10 converged them, and any other method is a single point on those. This sort of step missed our check against measurements. Against 4 measured apparent activation energies, of silanes with silica's OH and of water with Al–CH₃, with zero-point terms added, r²SCAN+rVV10 was off by 0.27 eV on average (31% of their mean size), and too low in 2. On the same structures the error was 0.26 eV (30%) in HSE06-D3(BJ), 0.28 eV (33%) in rev-vdW-DF2, 0.48 eV (56%) in RPBE. Of 5 differences over 0.3 eV between those cases, r²SCAN+rVV10 had the right sign in 3, and was off by 0.45 eV (55%) on average. One reference was measured in supercritical CO₂, and one is our slope through two measured rates. No barrier of a metal precursor, or on a nitride, was checked. As a rough test of energies, one molecule's ligand exchanges in r²SCAN+rVV10 released this share of a whole cycle's measured heat, which includes the film's condensation: 72% for Al₂O₃. These checks, and any counts of repeated searches, are from calculations in our DFT code, another code. On our DFT code's structures for 81 cases, VASP's barriers and energies differed from that code's by a mean 0.016 eV in r²SCAN+rVV10 (1.4% of their mean size), by 0.009 eV or less in HSE06-D3(BJ) and RPBE (under 1%), and by 0.031 eV in rev-vdW-DF2 (3%). In the 38 quickest of 64 cases that were repeated whole, r²SCAN+rVV10's values differed by a median 0.013 eV (1%). But three of those searches ended with another path or site, and had values up to fourfold, or 1.5 eV, apart. RPBE has no dispersion term, so can put a state that dispersion binds, as it does a large adsorbed molecule, far too high. The methods' agreement is therefore also counted without it."}, {"for": ["Me"], "about": "Plane-wave PAW DFT on slabs in VASP 6.6.1, with no zero-point terms. A learned potential proposed the structures, r²SCAN+rVV10 converged them, and any other method is a single point on those. This sort of step missed our check against measurements. Against 4 measured apparent activation energies, of silanes with silica's OH and of water with Al–CH₃, with zero-point terms added, r²SCAN+rVV10 was off by 0.27 eV on average (31% of their mean size), and too low in 2. On the same structures the error was 0.26 eV (30%) in HSE06-D3(BJ), 0.28 eV (33%) in rev-vdW-DF2, 0.48 eV (56%) in RPBE. Of 5 differences over 0.3 eV between those cases, r²SCAN+rVV10 had the right sign in 3, and was off by 0.45 eV (55%) on average. One reference was measured in supercritical CO₂, and one is our slope through two measured rates. No barrier of a metal precursor, or on a nitride, was checked. As a rough test of energies, one molecule's ligand exchanges in r²SCAN+rVV10 released this share of a whole cycle's measured heat, which includes the film's condensation: 72% for Al₂O₃. These checks, and any counts of repeated searches, are from calculations in our DFT code, another code. On our DFT code's structures for 81 cases, VASP's barriers and energies differed from that code's by a mean 0.016 eV in r²SCAN+rVV10 (1.4% of their mean size), by 0.009 eV or less in HSE06-D3(BJ) and RPBE (under 1%), and by 0.031 eV in rev-vdW-DF2 (3%). In the 38 quickest of 64 cases that were repeated whole, r²SCAN+rVV10's values differed by a median 0.013 eV (1%). But three of those searches ended with another path or site, and had values up to fourfold, or 1.5 eV, apart. RPBE has no dispersion term, so can put a state that dispersion binds, as it does a large adsorbed molecule, far too high. The methods' agreement is therefore also counted without it. A value “on a cluster” is a hybrid's on the slab, corrected to the named method on a cluster that is cut from it, and so isn't independent of that hybrid's."}], "members": [{"member": "Cl", "note": "Its own record lists a doubt. Its saddle is very loose, or another motion's.", "r²SCAN+rVV10": -0.3, "HSE06-D3(BJ)": -0.51, "rev-vdW-DF2": -0.27, "RPBE": 1.14}, {"member": "Me", "note": "Its own record lists a doubt.", "r²SCAN+rVV10": 0.26, "HSE06-D3(BJ)": 0.16, "rev-vdW-DF2": 0.27, "RPBE": 1.26, "ωB97M-V on a cluster": 0.29}], "agreement": {"margin": 0.03, "all methods but RPBE and ωB97M-V on a cluster": {"on_each_member's_sign": {"agree": 2, "disagree": 0}, "on_each_pair's_order": {"agree": 1, "disagree": 0}}, "all methods": {"on_each_member's_sign": {"agree": 1, "disagree": 1}, "on_each_pair's_order": {"agree": 1, "disagree": 0}}, "HSE06-D3(BJ) against r²SCAN+rVV10": {"on_each_member's_sign": {"agree": 2, "disagree": 0}, "on_each_pair's_order": {"agree": 1, "disagree": 0}, "mean_difference": -0.155, "mean_absolute_difference_as_percent_of_the_mean_size": 55.4, "mean_absolute_difference_in_changes_between_members_as_percent_of_their_mean_size": 19.6}, "rev-vdW-DF2 against r²SCAN+rVV10": {"on_each_member's_sign": {"agree": 2, "disagree": 0}, "on_each_pair's_order": {"agree": 1, "disagree": 0}, "mean_difference": 0.02, "mean_absolute_difference_as_percent_of_the_mean_size": 7.1, "mean_absolute_difference_in_changes_between_members_as_percent_of_their_mean_size": 3.6}, "RPBE against r²SCAN+rVV10": {"on_each_member's_sign": {"agree": 1, "disagree": 1}, "on_each_pair's_order": {"agree": 1, "disagree": 0}, "mean_difference": 1.22, "mean_absolute_difference_as_percent_of_the_mean_size": 435.7, "mean_absolute_difference_in_changes_between_members_as_percent_of_their_mean_size": 78.6}}}, {"quantity": "the adsorption energy, in eV", "methods_and_checks": [{"for": ["Cl"], "about": "Plane-wave PAW DFT on slabs in VASP 6.6.1, with no zero-point terms. A learned potential proposed the structures, r²SCAN+rVV10 converged them, and any other method is a single point on those. This sort of step missed our check against measurements. Against 4 measured apparent activation energies, of silanes with silica's OH and of water with Al–CH₃, with zero-point terms added, r²SCAN+rVV10 was off by 0.27 eV on average (31% of their mean size), and too low in 2. On the same structures the error was 0.26 eV (30%) in HSE06-D3(BJ), 0.28 eV (33%) in rev-vdW-DF2, 0.48 eV (56%) in RPBE. Of 5 differences over 0.3 eV between those cases, r²SCAN+rVV10 had the right sign in 3, and was off by 0.45 eV (55%) on average. One reference was measured in supercritical CO₂, and one is our slope through two measured rates. No barrier of a metal precursor, or on a nitride, was checked. As a rough test of energies, one molecule's ligand exchanges in r²SCAN+rVV10 released this share of a whole cycle's measured heat, which includes the film's condensation: 72% for Al₂O₃. These checks, and any counts of repeated searches, are from calculations in our DFT code, another code. On our DFT code's structures for 81 cases, VASP's barriers and energies differed from that code's by a mean 0.016 eV in r²SCAN+rVV10 (1.4% of their mean size), by 0.009 eV or less in HSE06-D3(BJ) and RPBE (under 1%), and by 0.031 eV in rev-vdW-DF2 (3%). In the 38 quickest of 64 cases that were repeated whole, r²SCAN+rVV10's values differed by a median 0.013 eV (1%). But three of those searches ended with another path or site, and had values up to fourfold, or 1.5 eV, apart. RPBE has no dispersion term, so can put a state that dispersion binds, as it does a large adsorbed molecule, far too high. The methods' agreement is therefore also counted without it."}, {"for": ["Me"], "about": "Plane-wave PAW DFT on slabs in VASP 6.6.1, with no zero-point terms. A learned potential proposed the structures, r²SCAN+rVV10 converged them, and any other method is a single point on those. This sort of step missed our check against measurements. Against 4 measured apparent activation energies, of silanes with silica's OH and of water with Al–CH₃, with zero-point terms added, r²SCAN+rVV10 was off by 0.27 eV on average (31% of their mean size), and too low in 2. On the same structures the error was 0.26 eV (30%) in HSE06-D3(BJ), 0.28 eV (33%) in rev-vdW-DF2, 0.48 eV (56%) in RPBE. Of 5 differences over 0.3 eV between those cases, r²SCAN+rVV10 had the right sign in 3, and was off by 0.45 eV (55%) on average. One reference was measured in supercritical CO₂, and one is our slope through two measured rates. No barrier of a metal precursor, or on a nitride, was checked. As a rough test of energies, one molecule's ligand exchanges in r²SCAN+rVV10 released this share of a whole cycle's measured heat, which includes the film's condensation: 72% for Al₂O₃. These checks, and any counts of repeated searches, are from calculations in our DFT code, another code. On our DFT code's structures for 81 cases, VASP's barriers and energies differed from that code's by a mean 0.016 eV in r²SCAN+rVV10 (1.4% of their mean size), by 0.009 eV or less in HSE06-D3(BJ) and RPBE (under 1%), and by 0.031 eV in rev-vdW-DF2 (3%). In the 38 quickest of 64 cases that were repeated whole, r²SCAN+rVV10's values differed by a median 0.013 eV (1%). But three of those searches ended with another path or site, and had values up to fourfold, or 1.5 eV, apart. RPBE has no dispersion term, so can put a state that dispersion binds, as it does a large adsorbed molecule, far too high. The methods' agreement is therefore also counted without it. A value “on a cluster” is a hybrid's on the slab, corrected to the named method on a cluster that is cut from it, and so isn't independent of that hybrid's."}], "members": [{"member": "Cl", "note": "Its own record lists a doubt.", "r²SCAN+rVV10": -2.1, "HSE06-D3(BJ)": -2.32, "rev-vdW-DF2": -1.95, "RPBE": -0.78}, {"member": "Me", "note": "Its own record lists a doubt.", "r²SCAN+rVV10": -1.12, "HSE06-D3(BJ)": -1.29, "rev-vdW-DF2": -1.03, "RPBE": 0.01, "ωB97M-V on a cluster": -1.28}], "agreement": {"margin": 0.03, "all methods but RPBE and ωB97M-V on a cluster": {"on_each_member's_sign": {"agree": 2, "disagree": 0}, "on_each_pair's_order": {"agree": 1, "disagree": 0}}, "all methods": {"on_each_member's_sign": {"agree": 1, "disagree": 0, "too_close_to_tell": 1}, "on_each_pair's_order": {"agree": 1, "disagree": 0}}, "HSE06-D3(BJ) against r²SCAN+rVV10": {"on_each_member's_sign": {"agree": 2, "disagree": 0}, "on_each_pair's_order": {"agree": 1, "disagree": 0}, "mean_difference": -0.195, "mean_absolute_difference_as_percent_of_the_mean_size": 12.1, "mean_absolute_difference_in_changes_between_members_as_percent_of_their_mean_size": 5.1}, "rev-vdW-DF2 against r²SCAN+rVV10": {"on_each_member's_sign": {"agree": 2, "disagree": 0}, "on_each_pair's_order": {"agree": 1, "disagree": 0}, "mean_difference": 0.12, "mean_absolute_difference_as_percent_of_the_mean_size": 7.5, "mean_absolute_difference_in_changes_between_members_as_percent_of_their_mean_size": 6.1}, "RPBE against r²SCAN+rVV10": {"on_each_member's_sign": {"agree": 1, "disagree": 0, "too_close_to_tell": 1}, "on_each_pair's_order": {"agree": 1, "disagree": 0}, "mean_difference": 1.23, "mean_absolute_difference_as_percent_of_the_mean_size": 76.1, "mean_absolute_difference_in_changes_between_members_as_percent_of_their_mean_size": 19.4}}}, {"quantity": "the reaction energy, in eV", "methods_and_checks": [{"for": ["Cl"], "about": "Plane-wave PAW DFT on slabs in VASP 6.6.1, with no zero-point terms. A learned potential proposed the structures, r²SCAN+rVV10 converged them, and any other method is a single point on those. This sort of step missed our check against measurements. Against 4 measured apparent activation energies, of silanes with silica's OH and of water with Al–CH₃, with zero-point terms added, r²SCAN+rVV10 was off by 0.27 eV on average (31% of their mean size), and too low in 2. On the same structures the error was 0.26 eV (30%) in HSE06-D3(BJ), 0.28 eV (33%) in rev-vdW-DF2, 0.48 eV (56%) in RPBE. Of 5 differences over 0.3 eV between those cases, r²SCAN+rVV10 had the right sign in 3, and was off by 0.45 eV (55%) on average. One reference was measured in supercritical CO₂, and one is our slope through two measured rates. No barrier of a metal precursor, or on a nitride, was checked. As a rough test of energies, one molecule's ligand exchanges in r²SCAN+rVV10 released this share of a whole cycle's measured heat, which includes the film's condensation: 72% for Al₂O₃. These checks, and any counts of repeated searches, are from calculations in our DFT code, another code. On our DFT code's structures for 81 cases, VASP's barriers and energies differed from that code's by a mean 0.016 eV in r²SCAN+rVV10 (1.4% of their mean size), by 0.009 eV or less in HSE06-D3(BJ) and RPBE (under 1%), and by 0.031 eV in rev-vdW-DF2 (3%). In the 38 quickest of 64 cases that were repeated whole, r²SCAN+rVV10's values differed by a median 0.013 eV (1%). But three of those searches ended with another path or site, and had values up to fourfold, or 1.5 eV, apart. RPBE has no dispersion term, so can put a state that dispersion binds, as it does a large adsorbed molecule, far too high. The methods' agreement is therefore also counted without it."}, {"for": ["Me"], "about": "Plane-wave PAW DFT on slabs in VASP 6.6.1, with no zero-point terms. A learned potential proposed the structures, r²SCAN+rVV10 converged them, and any other method is a single point on those. This sort of step missed our check against measurements. Against 4 measured apparent activation energies, of silanes with silica's OH and of water with Al–CH₃, with zero-point terms added, r²SCAN+rVV10 was off by 0.27 eV on average (31% of their mean size), and too low in 2. On the same structures the error was 0.26 eV (30%) in HSE06-D3(BJ), 0.28 eV (33%) in rev-vdW-DF2, 0.48 eV (56%) in RPBE. Of 5 differences over 0.3 eV between those cases, r²SCAN+rVV10 had the right sign in 3, and was off by 0.45 eV (55%) on average. One reference was measured in supercritical CO₂, and one is our slope through two measured rates. No barrier of a metal precursor, or on a nitride, was checked. As a rough test of energies, one molecule's ligand exchanges in r²SCAN+rVV10 released this share of a whole cycle's measured heat, which includes the film's condensation: 72% for Al₂O₃. These checks, and any counts of repeated searches, are from calculations in our DFT code, another code. On our DFT code's structures for 81 cases, VASP's barriers and energies differed from that code's by a mean 0.016 eV in r²SCAN+rVV10 (1.4% of their mean size), by 0.009 eV or less in HSE06-D3(BJ) and RPBE (under 1%), and by 0.031 eV in rev-vdW-DF2 (3%). In the 38 quickest of 64 cases that were repeated whole, r²SCAN+rVV10's values differed by a median 0.013 eV (1%). But three of those searches ended with another path or site, and had values up to fourfold, or 1.5 eV, apart. RPBE has no dispersion term, so can put a state that dispersion binds, as it does a large adsorbed molecule, far too high. The methods' agreement is therefore also counted without it. A value “on a cluster” is a hybrid's on the slab, corrected to the named method on a cluster that is cut from it, and so isn't independent of that hybrid's."}], "members": [{"member": "Cl", "note": "Its own record lists a doubt.", "r²SCAN+rVV10": -1.22, "HSE06-D3(BJ)": -1.52, "rev-vdW-DF2": -1.15, "RPBE": -0.06}, {"member": "Me", "note": "Its own record lists a doubt.", "r²SCAN+rVV10": -2.06, "HSE06-D3(BJ)": -2.23, "rev-vdW-DF2": -1.96, "RPBE": -0.94}], "agreement": {"margin": 0.03, "all methods but RPBE": {"on_each_member's_sign": {"agree": 2, "disagree": 0}, "on_each_pair's_order": {"agree": 1, "disagree": 0}}, "all methods": {"on_each_member's_sign": {"agree": 2, "disagree": 0}, "on_each_pair's_order": {"agree": 1, "disagree": 0}}, "HSE06-D3(BJ) against r²SCAN+rVV10": {"on_each_member's_sign": {"agree": 2, "disagree": 0}, "on_each_pair's_order": {"agree": 1, "disagree": 0}, "mean_difference": -0.235, "mean_absolute_difference_as_percent_of_the_mean_size": 14.3, "mean_absolute_difference_in_changes_between_members_as_percent_of_their_mean_size": 15.5}, "rev-vdW-DF2 against r²SCAN+rVV10": {"on_each_member's_sign": {"agree": 2, "disagree": 0}, "on_each_pair's_order": {"agree": 1, "disagree": 0}, "mean_difference": 0.085, "mean_absolute_difference_as_percent_of_the_mean_size": 5.2, "mean_absolute_difference_in_changes_between_members_as_percent_of_their_mean_size": 3.6}, "RPBE against r²SCAN+rVV10": {"on_each_member's_sign": {"agree": 2, "disagree": 0}, "on_each_pair's_order": {"agree": 1, "disagree": 0}, "mean_difference": 1.14, "mean_absolute_difference_as_percent_of_the_mean_size": 69.5, "mean_absolute_difference_in_changes_between_members_as_percent_of_their_mean_size": 4.8}}}]}